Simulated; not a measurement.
{"material": "amorphous SiO₂/largely crystalline HfO₂ with an oxide layer of 50% Mg and 50% U", "family": "dipole layers between amorphous silica and largely crystalline hafnia", "design": {"dopant": "U", "codopant": "Mg", "share": 50}, "added_cations_1e14_per_cm2": {"Mg": 3.63, "U": 3.63}, "method": "Learned potentials made this structure. NEP89 quenched the two films, and PET-MAD relaxed them, and then, with every mass set to 25 u, melted the middle of the stack at 5000 K, held it at 3200 K for 4.5 ps, cooled it to 1400 K in 9 ps and then to 100 K, and relaxed it. r²SCAN at 500 eV (PAW, Γ point, dipole correction) then relaxed it for up to 12 steps, towards 0.12 eV/Å. Atoms tagged 0 stayed where the potentials put them, and those tagged 2 moved as one body. The undoped stacks' and crystalline oxides' values were calculated beforehand in the DFT code, with the same PAW files. A threshold shift is the vacuum step of a blank, which is the same stack with a layer of HfO₂, less this stack's.", "check_against_measurements": "This method missed its check: for six elements, differences between mean shifts were 0.32 V off, where 0.25 was allowed and predicting no change gives 0.44. That supports a large change's direction, and not its size. The other quantities are unchecked. No measured shift was compared for U.", "limits": "There is no silicon channel, gate metal or fixed charge, and the layer was put at the interface by hand. The potentials have no explicit long-range electrostatics. PET-MAD's energies favour large dipoles more than r²SCAN's do, so it probably exaggerates differences between layers. The slab's free faces can set its gap. The melt's height is fixed by an assumed volume for each oxide, which the added thickness mostly repeats.", "note": "This is one small glass. Its step scatters from glass to glass by 0.6 to 1.2 V, depending on the layer, so only the mean of many is a prediction. A state's shares are as the DFT code divides it among the atoms, and another division would give other shares.", "zero_of_the_shifts": "The blank only adds HfO₂ to HfO₂, which should shift nothing, yet its vacuum step lies 0.26 ± 0.05 V from that of the stack with no layer, for an unknown cause. So the zero of these shifts is unsure by about that much, and those from the blank were mostly more negative than the measured ones.", "threshold_shift_of_all_cells_V": {"mean": -0.366, "standard_error": 0.068, "cells": 126, "mean_from_the_stack_with_no_layer": -0.092}, "r2SCAN": {"vacuum_step_hafnia_less_silica_eV": -1.831, "slab_gap_eV": 1.358, "highest_filled_state_shares": {"O": 0.94, "Si": 0.01, "Hf": 0.03, "Mg": 0.0, "U": 0.02}, "lowest_empty_state_shares": {"O": 0.08, "Si": 0.0, "Hf": 0.0, "Mg": 0.0, "U": 0.92}, "threshold_shift_V": -0.093, "largest_force_left_eV_per_angstrom": 0.107, "dopants": {"Mg": {"effective_coordination_number": 4.79, "oxygen_bond_angstrom": 2.036, "share_of_its_oxygens_on_Si": 0.41, "share_of_its_oxygens_on_Hf": 0.47}, "U": {"effective_coordination_number": 4.3, "oxygen_bond_angstrom": 1.99, "share_of_its_oxygens_on_Si": 0.35, "share_of_its_oxygens_on_Hf": 0.35}}, "Si_O_Si_bridges": 41, "oxygens_on_one_Si": 14, "O_O_bonds": 0}, "structure_from_the_learned_potentials": {"cell_angstrom": [10.5, 10.5, 29.0], "elements": "O O O O O Si O Si O O O O Si O Si O Si O Si O O O O Si O Si Si Si O Si O O O Si O Si Si O Si Si O O Si O O Si O Si O O O O O O O Si Si O O O O Si O O O O O O Si O O Si O O O O Hf O Hf Hf Hf Hf O O O O O O O Hf O O O O O O Hf O Hf Hf O O O O O O Hf O O O O Hf O Hf O O O Hf O Hf O O O O Hf O O O O O Hf Hf Hf O O Hf Hf O O Hf O Hf Hf Hf O O O Mg O U Mg O O U O Mg O U Mg O O O O O U O O O", "tags": "111010001010100110011111111010010001111111010010001100111010000001000010112111222221212221211121221211112122112121212222221122122212111112112112111111111111111111111111", "positions_angstrom": [[4.073, 1.839, 10.203], [2.233, 7.964, 9.897], [6.056, 5.5, 11.299], [7.817, 4.798, 7.859], [9.286, 3.413, 11.547], [1.522, 1.25, 6.108], [5.402, 3.393, 7.602], [4.64, 0.647, 6.239], [7.988, 10.084, 10.857], [2.52, 8.545, 5.288], [4.103, 4.678, 9.637], [1.077, 5.396, 6.589], [4.387, 0.566, 9.307], [9.558, 6.74, 7.82], [8.636, 4.002, 6.703], [9.541, 0.936, 9.19], [1.226, 8.419, 11.124], [3.071, 0.876, 5.994], [10.462, 2.067, 8.462], [6.164, 8.182, 11.26], [0.96, 7.09, 12.011], [7.722, 6.707, 9.769], [1.854, 9.49, 12.17], [9.441, 2.205, 12.635], [10.082, 0.95, 11.779], [0.838, 2.121, 14.934], [6.431, 9.78, 11.224], [1.106, 8.886, 6.006], [4.146, 3.666, 12.044], [4.436, 5.568, 5.607], [0.708, 10.421, 5.545], [0.689, 2.891, 9.684], [4.964, 9.688, 5.606], [10.241, 6.297, 6.401], [1.336, 2.779, 5.503], [7.617, 7.668, 13.94], [4.561, 4.942, 11.182], [10.433, 9.182, 10.468], [2.18, 0.069, 13.316], [9.503, 0.016, 10.57], [1.311, 4.323, 11.544], [9.775, 5.117, 9.718], [2.011, 4.146, 6.135], [2.781, 1.366, 12.618], [1.316, 8.785, 7.632], [4.153, 4.334, 8.087], [3.036, 9.815, 14.493], [5.995, 3.208, 6.078], [0.04, 7.7, 5.623], [4.352, 5.691, 7.228], [3.829, 4.636, 14.726], [7.505, 5.528, 18.209], [7.597, 3.036, 5.972], [9.241, 5.176, 5.733], [3.0, 10.239, 9.119], [10.473, 4.039, 10.662], [7.014, 6.823, 11.237], [9.753, 3.099, 7.444], [8.017, 6.906, 12.5], [5.626, 4.54, 5.213], [3.855, 8.33, 7.527], [4.02, 8.399, 5.897], [4.667, 7.1, 5.161], [5.421, 1.825, 5.474], [1.115, 1.322, 7.653], [5.542, 10.193, 9.969], [2.792, 3.655, 7.488], [5.012, 0.698, 7.824], [2.661, 8.774, 8.549], [3.067, 4.83, 5.093], [3.55, 6.122, 11.773], [8.626, 5.834, 8.789], [2.244, 3.182, 19.998], [5.96, 7.64, 13.937], [2.212, 2.042, 23.906], [2.472, 5.853, 20.262], [7.061, 0.49, 14.421], [9.445, 8.438, 19.901], [7.462, 8.44, 23.479], [2.21, 5.854, 22.383], [0.462, 8.441, 23.481], [0.462, 3.19, 23.481], [7.462, 6.967, 22.091], [0.43, 1.748, 18.911], [0.461, 9.692, 21.896], [8.81, 3.085, 18.996], [0.462, 1.718, 22.091], [5.713, 7.295, 23.905], [0.462, 4.442, 21.898], [3.74, 9.571, 19.813], [9.21, 9.734, 23.852], [2.179, 0.392, 20.294], [7.308, 8.034, 18.635], [0.929, 0.521, 14.379], [9.211, 2.042, 23.904], [9.164, 5.51, 20.247], [3.962, 8.44, 23.482], [7.461, 1.717, 22.09], [5.58, 1.548, 18.477], [5.711, 5.854, 22.383], [2.669, 8.014, 16.775], [5.391, 6.932, 16.394], [5.713, 0.088, 20.254], [5.615, 9.804, 15.67], [2.211, 7.293, 23.907], [1.846, 8.54, 19.347], [5.711, 0.604, 22.38], [9.212, 7.293, 23.906], [5.697, 5.583, 20.181], [9.141, 0.437, 20.328], [3.96, 4.44, 21.9], [7.609, 9.699, 19.778], [7.461, 9.691, 21.895], [2.069, 6.701, 18.422], [3.96, 9.69, 21.897], [3.166, 7.146, 14.251], [2.209, 9.735, 23.855], [2.211, 0.605, 22.381], [0.462, 6.968, 22.092], [9.212, 0.605, 22.38], [5.711, 2.044, 23.906], [5.711, 4.486, 23.857], [0.885, 5.477, 14.465], [5.299, 1.963, 14.34], [7.461, 3.189, 23.481], [3.962, 1.718, 22.092], [0.704, 5.098, 18.452], [3.961, 6.966, 22.095], [7.459, 4.441, 21.898], [2.208, 4.484, 23.858], [5.721, 6.675, 18.295], [9.212, 5.854, 22.382], [7.421, 4.288, 19.789], [0.073, 2.783, 13.667], [8.052, 1.815, 13.271], [0.38, 10.038, 19.69], [3.857, 4.31, 19.707], [9.211, 4.483, 23.854], [4.027, 0.354, 18.349], [0.315, 3.692, 19.737], [5.712, 9.735, 23.854], [9.08, 6.902, 18.701], [9.204, 1.441, 17.577], [3.962, 3.189, 23.482], [10.025, 10.059, 17.783], [5.743, 3.057, 19.773], [3.824, 2.916, 17.937], [4.738, 1.756, 12.384], [7.375, 0.621, 18.378], [2.166, 5.715, 13.119], [10.092, 6.578, 15.503], [5.904, 0.122, 12.502], [8.297, 6.878, 15.139], [4.482, 8.307, 15.209], [1.94, 0.222, 17.105], [2.547, 2.676, 11.094], [8.216, 0.943, 15.926], [1.109, 9.399, 16.178], [2.388, 1.677, 18.586], [3.829, 5.588, 18.108], [0.375, 8.32, 14.906], [4.576, 7.98, 19.173], [7.94, 9.27, 13.92], [0.069, 7.269, 17.382], [4.382, 3.141, 15.737], [2.363, 2.563, 15.238], [6.012, 2.564, 16.757], [10.493, 2.263, 16.274]]}, "structure_after_r2SCAN": {"cell_angstrom": [10.5, 10.5, 29.0], "elements": "O O O O O Si O Si O O O O Si O Si O Si O Si O O O O Si O Si Si Si O Si O O O Si O Si Si O Si Si O O Si O O Si O Si O O O O O O O Si Si O O O O Si O O O O O O Si O O Si O O O O Hf O Hf Hf Hf Hf O O O O O O O Hf O O O O O O Hf O Hf Hf O O O O O O Hf O O O O Hf O Hf O O O Hf O Hf O O O O Hf O O O O O Hf Hf Hf O O Hf Hf O O Hf O Hf Hf Hf O O O Mg O U Mg O O U O Mg O U Mg O O O O O U O O O", "tags": "111010001010100110011111111010010001111111010010001100111010000001000010112111222221212221211121221211112122112121212222221122122212111112112112111111111111111111111111", "positions_angstrom": [[4.12, 1.796, 10.228], [2.233, 7.941, 9.878], [6.064, 5.437, 11.319], [7.817, 4.798, 7.859], [9.266, 3.384, 11.54], [1.522, 1.25, 6.108], [5.402, 3.393, 7.602], [4.64, 0.647, 6.239], [7.957, 10.045, 10.795], [2.52, 8.545, 5.288], [4.11, 4.64, 9.637], [1.077, 5.396, 6.589], [4.389, 0.53, 9.297], [9.558, 6.74, 7.82], [8.636, 4.002, 6.703], [9.539, 0.929, 9.181], [1.204, 8.371, 11.083], [3.071, 0.876, 5.994], [10.462, 2.067, 8.462], [6.168, 8.131, 11.294], [0.934, 7.02, 11.95], [7.719, 6.686, 9.786], [1.844, 9.413, 12.142], [9.388, 2.153, 12.608], [10.035, 0.897, 11.767], [0.807, 1.996, 14.909], [6.409, 9.728, 11.182], [1.106, 8.886, 6.006], [4.058, 3.684, 12.035], [4.436, 5.568, 5.607], [0.708, 10.421, 5.545], [0.687, 2.876, 9.691], [4.964, 9.688, 5.606], [10.241, 6.297, 6.401], [1.336, 2.779, 5.503], [7.571, 7.631, 13.936], [4.552, 4.932, 11.168], [10.41, 9.145, 10.447], [2.172, 0.013, 13.254], [9.478, -0.02, 10.534], [1.288, 4.285, 11.542], [9.769, 5.104, 9.718], [2.011, 4.146, 6.135], [2.73, 1.324, 12.554], [1.316, 8.785, 7.632], [4.153, 4.334, 8.087], [3.065, 9.775, 14.422], [5.995, 3.208, 6.078], [0.04, 7.7, 5.623], [4.352, 5.691, 7.228], [3.732, 4.605, 14.639], [7.399, 5.297, 18.064], [7.597, 3.036, 5.972], [9.241, 5.176, 5.733], [2.975, 10.248, 9.118], [10.448, 4.017, 10.656], [7.011, 6.769, 11.249], [9.753, 3.099, 7.444], [7.999, 6.836, 12.528], [5.626, 4.54, 5.213], [3.855, 8.33, 7.527], [4.02, 8.399, 5.897], [4.667, 7.1, 5.161], [5.421, 1.825, 5.474], [1.115, 1.322, 7.653], [5.492, 10.07, 9.928], [2.792, 3.655, 7.488], [5.012, 0.698, 7.824], [2.661, 8.774, 8.549], [3.067, 4.83, 5.093], [3.57, 6.156, 11.681], [8.626, 5.834, 8.789], [2.118, 2.999, 19.836], [5.906, 7.607, 13.932], [2.086, 1.808, 23.758], [2.374, 5.646, 20.087], [6.987, 0.438, 14.343], [9.361, 8.192, 19.711], [7.335, 8.206, 23.331], [2.084, 5.62, 22.236], [0.335, 8.207, 23.334], [0.336, 2.956, 23.333], [7.336, 6.733, 21.943], [0.303, 1.532, 18.842], [0.334, 9.458, 21.749], [8.688, 2.875, 18.89], [0.336, 1.485, 21.943], [5.586, 7.061, 23.757], [0.336, 4.208, 21.751], [3.642, 9.366, 19.664], [9.083, 9.5, 23.704], [2.078, 0.173, 20.147], [7.217, 7.79, 18.508], [0.922, 0.405, 14.335], [9.084, 1.808, 23.757], [9.023, 5.294, 20.111], [3.836, 8.206, 23.334], [7.334, 1.483, 21.943], [5.486, 1.32, 18.34], [5.584, 5.62, 22.235], [2.613, 7.872, 16.616], [5.287, 6.842, 16.3], [5.596, -0.127, 20.105], [5.581, 9.794, 15.589], [2.085, 7.059, 23.759], [1.748, 8.333, 19.166], [5.584, 0.37, 22.233], [9.085, 7.059, 23.759], [5.57, 5.366, 20.033], [9.02, 0.188, 20.175], [3.833, 4.206, 21.752], [7.497, 9.458, 19.634], [7.334, 9.457, 21.747], [1.984, 6.505, 18.264], [3.833, 9.456, 21.75], [3.096, 7.139, 14.079], [2.082, 9.501, 23.707], [2.084, 0.371, 22.234], [0.335, 6.734, 21.944], [9.085, 0.371, 22.232], [5.585, 1.81, 23.758], [5.584, 4.252, 23.709], [0.877, 5.376, 14.36], [5.178, 1.968, 14.296], [7.335, 2.955, 23.334], [3.835, 1.484, 21.944], [0.511, 4.961, 18.351], [3.835, 6.732, 21.947], [7.333, 4.207, 21.75], [2.082, 4.251, 23.71], [5.637, 6.473, 18.183], [9.085, 5.62, 22.234], [7.295, 4.075, 19.654], [0.015, 2.679, 13.675], [7.973, 1.788, 13.201], [0.277, 9.81, 19.555], [3.751, 4.096, 19.563], [9.084, 4.249, 23.707], [3.941, 0.13, 18.189], [0.188, 3.501, 19.624], [5.585, 9.501, 23.706], [9.014, 6.652, 18.523], [9.096, 1.263, 17.506], [3.835, 2.955, 23.335], [9.894, 9.851, 17.623], [5.624, 2.835, 19.637], [3.707, 2.68, 17.802], [4.693, 1.742, 12.316], [7.268, 0.379, 18.238], [2.183, 5.672, 13.028], [10.043, 6.439, 15.326], [5.872, 0.099, 12.44], [8.229, 6.846, 15.157], [4.418, 8.271, 15.183], [1.792, -0.012, 17.091], [2.517, 2.638, 11.028], [8.143, 0.906, 15.824], [0.96, 9.228, 16.093], [2.256, 1.466, 18.467], [3.746, 5.334, 17.914], [0.306, 8.196, 14.748], [4.455, 7.748, 19.05], [7.902, 9.224, 13.87], [0.037, 7.11, 17.211], [4.308, 3.148, 15.704], [2.332, 2.461, 15.221], [5.92, 2.45, 16.686], [10.486, 2.056, 16.265]]}, "run_times": ["melt and quench of 2 cells with the learned potential PET-MAD, 64 runs (168 atoms): 2,465 to 4,937 s each on 4 vCPUs (AMD EPYC, Intel Xeon).", "r²SCAN relaxation, 128 runs (168 atoms): 427 to 2,432 s each on 16 vCPUs (AMD EPYC, Intel Xeon).", "HSE06 single point, 4 runs (168 atoms): 837 to 1,033 s each on 16 vCPUs (AMD EPYC)."]}